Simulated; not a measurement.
{"material": "amorphous Hf₀.₇Ga₀.₃O₁.₈₅ on Ga₂AsP", "family": "amorphous insulators on silicon, germanium and other cubic channels", "design": {"channel": "Ga2AsP", "host": "Hf", "guest": "Ga", "share": 0.3, "nitrogen": 0}, "what": "one cell of amorphous Hf₀.₇Ga₀.₃O₁.₈₅", "formula": "Ga12Hf28O74", "method": "Quenched from the melt with the learned potential PET-MAD, which also gave the vibrations, and relaxed with its cell in r²SCAN (our DFT code). The gap with vibrations is from one snapshot, so its difference from the gap at rest is noisy. A gap is at Γ. It passes over one filled level for every 20 anions, and up to as many empty ones that are spread over fewer than ten atoms. The optical permittivity is from r²SCAN in VASP.", "check_against_measurements": {"summary": "This method failed its check, against internal photoemission from one group on 12 channels and photoemission from seven groups on silicon. Between channels, a change in the insulator's conduction edge over the channel's valence edge was 0.68 eV off (root mean square), where 0.5 was allowed and predicting no change gives 0.70. A change of insulator was 0.69 eV off for electrons, against 0.64, and 0.87 for holes, against 0.92. Without silica, both were about twice as far off as predicting no change. Against internal photoemission, the conduction edges of insulators other than silica lay 0.5 eV too low on silicon, on average, and 0.5 eV too high on germanium. Barriers for holes were 0.7 eV too high on average, and Al₂O₃'s and HfO₂'s on silicon 0.9 to 2.3 eV too high. Nine of the alloy channels weren't compared, SiGe among them. The channel's gap, which the barrier for electrons subtracts, is unchecked, as are the density, the permittivity and the bonds.", "properties": {}}, "caveats": ["By our own rule, a cell is partly crystallised if its cations' strongest Bragg peak is over half a perfect crystal's. Glassy ones have 0.15 to 0.4 of it, and some lie between.", "The hybrid's gaps of these glasses can miss those of real films by about 2 eV either way. Silica's is 9.9 eV against a measured 8.9 (Afanas'ev and Stesmans, 2000)."], "quench_ps": 14.7, "partly_crystallised": false, "density_g_cm3": 7.878, "optical_permittivity_zz": 3.953, "gap_ev": {"r2scan": 4.337, "hse06": 5.438, "dielectric_dependent_pbe0": 6.215, "dielectric_dependent_pbe0_with_vibrations": 5.965}, "cations": {"Ga": {"anions_around": 4.5, "median_bond_angstrom": 1.881}, "Hf": {"anions_around": 6.321, "median_bond_angstrom": 2.109}}, "largest_force_left_ev_angstrom": 0.024, "structure_from_learned_potential": {"lattice_angstrom": [[11.393, 0.0, 0.0], [0.0, 11.393, 0.0], [0.0, 0.0, 11.393]], "sites_fractional": [["O", 0.2177, 0.6281, 0.7235], ["O", 0.1798, 0.5599, 0.4175], ["O", 0.9836, 0.557, 0.2394], ["O", 0.6157, 0.1465, 0.4146], ["Hf", 0.4456, 0.1019, 0.4601], ["Hf", 0.112, 0.1428, 0.4728], ["Ga", 0.9982, 0.1588, 0.2143], ["Hf", 0.8634, 0.3565, 0.5605], ["O", 0.2349, 0.8002, 0.5062], ["O", 0.1308, 0.1196, 0.6496], ["O", 0.4187, 0.1007, 0.8977], ["Hf", 0.8652, 0.425, 0.2845], ["O", 0.2114, 0.2405, 0.3488], ["O", 0.0555, 0.8095, 0.2262], ["O", 0.0483, 0.8828, 0.9796], ["Hf", 0.6238, 0.8875, 0.0356], ["Ga", 0.9424, 0.7096, 0.2891], ["O", 0.4033, 0.0806, 0.2751], ["O", 0.5929, 0.679, 0.3458], ["Ga", 0.7036, 0.8137, 0.3369], ["O", 0.8348, 0.332, 0.1358], ["Hf", 0.7792, 0.6441, 0.9409], ["O", 0.5069, 0.9973, 0.6082], ["Hf", 0.5057, 0.1617, 0.0542], ["O", 0.1932, 0.9983, 0.8316], ["O", 0.3238, 0.8552, 0.707], ["Hf", 0.2537, 0.1455, 0.206], ["O", 0.7636, 0.7357, 0.4878], ["O", 0.4723, 0.9162, 0.4043], ["O", 0.0013, 0.3067, 0.2837], ["O", 0.618, 0.2327, 0.1823], ["O", 0.1257, 0.2142, 0.0961], ["O", 0.6499, 0.0976, 0.7829], ["Hf", 0.1308, 0.2857, 0.714], ["O", 0.1465, 0.4317, 0.8071], ["O", 0.369, 0.2555, 0.124], ["O", 0.4613, 0.2185, 0.6028], ["O", 0.2893, 0.4258, 0.9779], ["O", 0.2211, 0.0142, 0.0672], ["Hf", 0.6768, 0.4491, 0.7481], ["Hf", 0.2605, 0.6213, 0.5507], ["Hf", 0.7867, 0.1078, 0.4349], ["O", 0.4882, 0.4912, 0.1724], ["Hf", 0.1366, 0.876, 0.3747], ["O", 0.4279, 0.6623, 0.5238], ["O", 0.3129, 0.2837, 0.7715], ["O", 0.8191, 0.2403, 0.9322], ["O", 0.7703, 0.5448, 0.0828], ["Hf", 0.6197, 0.6299, 0.5146], ["O", 0.4038, 0.6253, 0.8465], ["Hf", 0.171, 0.9486, 0.66], ["Hf", 0.0729, 0.0672, 0.9615], ["Hf", 0.929, 0.8479, 0.8477], ["O", 0.4551, 0.966, 0.0722], ["O", 0.0939, 0.2197, 0.8769], ["O", 0.6621, 0.0589, 0.0299], ["O", 0.7486, 0.5112, 0.602], ["Hf", 0.4237, 0.8425, 0.5534], ["Ga", 0.3265, 0.9773, 0.9362], ["O", 0.5549, 0.2741, 0.9357], ["Hf", 0.4833, 0.2181, 0.7818], ["Hf", 0.8848, 0.859, 0.5522], ["O", 0.7272, 0.2933, 0.6769], ["Ga", 0.8673, 0.3926, 0.9892], ["O", 0.2101, 0.4432, 0.2079], ["O", 0.7974, 0.9339, 0.4012], ["O", 0.5779, 0.7802, 0.6205], ["Hf", 0.1743, 0.8221, 0.0927], ["O", 0.9953, 0.7655, 0.4329], ["O", 0.1294, 0.3187, 0.5353], ["O", 0.3019, 0.8173, 0.9534], ["Hf", 0.6449, 0.936, 0.7054], ["Ga", 0.2868, 0.7377, 0.8162], ["O", 0.6946, 0.4691, 0.289], ["O", 0.5605, 0.8648, 0.8583], ["Ga", 0.3527, 0.4213, 0.1276], ["O", 0.1727, 0.6555, 0.0628], ["O", 0.7989, 0.8372, 0.714], ["O", 0.4339, 0.2856, 0.396], ["O", 0.8054, 0.4708, 0.8659], ["Hf", 0.6273, 0.5962, 0.187], ["Ga", 0.4389, 0.3692, 0.5441], ["Hf", 0.7782, 0.1676, 0.101], ["Ga", 0.5351, 0.7047, 0.8734], ["Ga", 0.1463, 0.3417, 0.9696], ["Hf", 0.126, 0.4023, 0.3744], ["O", 0.9361, 0.1895, 0.4911], ["O", 0.5601, 0.4552, 0.4813], ["O", 0.7932, 0.7226, 0.2354], ["O", 0.9344, 0.679, 0.8847], ["Ga", 0.4371, 0.9211, 0.2416], ["O", 0.5042, 0.4085, 0.7497], ["O", 0.2716, 0.0312, 0.4971], ["Hf", 0.8201, 0.1622, 0.7732], ["O", 0.279, 0.8588, 0.2452], ["O", 0.0449, 0.969, 0.5026], ["O", 0.0276, 0.8493, 0.6927], ["O", 0.7674, 0.3089, 0.4137], ["O", 0.9383, 0.0874, 0.0786], ["Ga", 0.1001, 0.5342, 0.1252], ["O", 0.9528, 0.4536, 0.4442], ["O", 0.655, 0.6215, 0.8099], ["O", 0.9292, 0.0364, 0.8401], ["O", 0.79, 0.03, 0.6073], ["Hf", 0.3197, 0.4664, 0.7946], ["O", 0.595, 0.6994, 0.0313], ["O", 0.023, 0.4351, 0.0206], ["Hf", 0.598, 0.3202, 0.3409], ["O", 0.6033, 0.875, 0.2145], ["O", 0.3215, 0.459, 0.6069], ["O", 0.1045, 0.0544, 0.2963], ["O", 0.8388, 0.1271, 0.2655], ["O", 0.7793, 0.8312, 0.9627], ["O", 0.9458, 0.2869, 0.7034]]}, "structure_after_r2scan": {"lattice_angstrom": [[11.274, 0.027, 0.022], [0.027, 11.512, -0.071], [0.022, -0.071, 11.399]], "sites_fractional": [["O", 0.2137, 0.6302, 0.7239], ["O", 0.1827, 0.5561, 0.421], ["O", 0.984, 0.5555, 0.2444], ["O", 0.6161, 0.1465, 0.4134], ["Hf", 0.4455, 0.1027, 0.4605], ["Hf", 0.11, 0.1422, 0.474], ["Ga", 0.9979, 0.1595, 0.2149], ["Hf", 0.8647, 0.3533, 0.5626], ["O", 0.2369, 0.7996, 0.503], ["O", 0.1315, 0.1189, 0.6499], ["O", 0.4171, 0.1013, 0.8953], ["Hf", 0.8664, 0.4238, 0.2912], ["O", 0.2137, 0.2387, 0.3527], ["O", 0.0531, 0.8122, 0.2257], ["O", 0.048, 0.884, 0.9791], ["Hf", 0.6257, 0.8878, 0.0337], ["Ga", 0.9434, 0.709, 0.2898], ["O", 0.4045, 0.0804, 0.274], ["O", 0.5922, 0.678, 0.3449], ["Ga", 0.7028, 0.8113, 0.3348], ["O", 0.8382, 0.3315, 0.1416], ["Hf", 0.7804, 0.6445, 0.9352], ["O", 0.5038, 0.9985, 0.6078], ["Hf", 0.5057, 0.1595, 0.0532], ["O", 0.1935, 0.9967, 0.8311], ["O", 0.3243, 0.854, 0.7048], ["Hf", 0.2539, 0.1473, 0.207], ["O", 0.7661, 0.734, 0.485], ["O", 0.4752, 0.918, 0.4019], ["O", 0.0023, 0.3042, 0.2901], ["O", 0.6173, 0.2331, 0.1819], ["O", 0.125, 0.2155, 0.0978], ["O", 0.6509, 0.0984, 0.7821], ["Hf", 0.133, 0.2842, 0.7159], ["O", 0.1441, 0.4318, 0.8064], ["O", 0.3699, 0.2557, 0.1257], ["O", 0.4623, 0.2206, 0.6024], ["O", 0.287, 0.4242, 0.9786], ["O", 0.2209, 0.0154, 0.0675], ["Hf", 0.676, 0.4511, 0.7461], ["Hf", 0.261, 0.6228, 0.5526], ["Hf", 0.7857, 0.1019, 0.4332], ["O", 0.4866, 0.496, 0.1666], ["Hf", 0.1369, 0.8766, 0.3738], ["O", 0.43, 0.663, 0.5269], ["O", 0.3131, 0.2849, 0.772], ["O", 0.8184, 0.2453, 0.9361], ["O", 0.7719, 0.5419, 0.0758], ["Hf", 0.6207, 0.6305, 0.5133], ["O", 0.4025, 0.6264, 0.8453], ["Hf", 0.1711, 0.9496, 0.6589], ["Hf", 0.0731, 0.0681, 0.9614], ["Hf", 0.9296, 0.8485, 0.8465], ["O", 0.4551, 0.9677, 0.0693], ["O", 0.094, 0.219, 0.8781], ["O", 0.6649, 0.0576, 0.0309], ["O", 0.749, 0.5096, 0.5997], ["Hf", 0.4242, 0.8439, 0.5494], ["Ga", 0.3281, 0.9768, 0.9366], ["O", 0.5549, 0.2719, 0.9379], ["Hf", 0.4845, 0.2187, 0.7827], ["Hf", 0.8848, 0.8577, 0.5522], ["O", 0.7262, 0.294, 0.6797], ["Ga", 0.8596, 0.4018, 0.9974], ["O", 0.2099, 0.4411, 0.21], ["O", 0.7997, 0.9306, 0.3946], ["O", 0.5806, 0.785, 0.6157], ["Hf", 0.173, 0.8222, 0.0917], ["O", 0.9987, 0.7652, 0.4326], ["O", 0.1268, 0.3161, 0.5383], ["O", 0.3016, 0.818, 0.952], ["Hf", 0.6443, 0.9376, 0.7041], ["Ga", 0.2854, 0.7396, 0.8139], ["O", 0.6936, 0.468, 0.2861], ["O", 0.5599, 0.8645, 0.8585], ["Ga", 0.353, 0.4197, 0.1269], ["O", 0.1706, 0.6563, 0.0676], ["O", 0.7985, 0.8378, 0.7146], ["O", 0.4342, 0.2854, 0.3962], ["O", 0.8045, 0.4698, 0.8639], ["Hf", 0.6285, 0.5953, 0.1851], ["Ga", 0.4384, 0.3695, 0.5441], ["Hf", 0.778, 0.1704, 0.102], ["Ga", 0.5345, 0.7059, 0.8736], ["Ga", 0.1423, 0.3418, 0.9708], ["Hf", 0.1289, 0.4001, 0.3784], ["O", 0.9322, 0.186, 0.4941], ["O", 0.5584, 0.4566, 0.4805], ["O", 0.7928, 0.7172, 0.2337], ["O", 0.9359, 0.6802, 0.8777], ["Ga", 0.4378, 0.9221, 0.2398], ["O", 0.5034, 0.4084, 0.7555], ["O", 0.2712, 0.0294, 0.4959], ["Hf", 0.8213, 0.1669, 0.7798], ["O", 0.2795, 0.8602, 0.2431], ["O", 0.0437, 0.9691, 0.5017], ["O", 0.0281, 0.8504, 0.6903], ["O", 0.7677, 0.3102, 0.4155], ["O", 0.9382, 0.0871, 0.0788], ["Ga", 0.1009, 0.5338, 0.1284], ["O", 0.9545, 0.4523, 0.4492], ["O", 0.655, 0.6241, 0.8045], ["O", 0.9279, 0.0372, 0.8399], ["O", 0.7856, 0.0213, 0.6009], ["Hf", 0.3182, 0.4681, 0.7966], ["O", 0.5979, 0.6993, 0.0294], ["O", 0.0208, 0.4372, 0.0234], ["Hf", 0.5993, 0.3198, 0.3415], ["O", 0.603, 0.8717, 0.2113], ["O", 0.3213, 0.4609, 0.6091], ["O", 0.1042, 0.0561, 0.297], ["O", 0.8378, 0.1281, 0.2658], ["O", 0.7811, 0.8305, 0.9611], ["O", 0.9457, 0.2832, 0.7056]]}, "run_times": ["r²SCAN and HSE06 on the channel's crystal in our DFT code (8 atoms): 49 s on 16 vCPUs (AMD EPYC).", "melt, quench and vibrations of the glass with PET-MAD, 6 runs (114 atoms): 1,248 to 3,515 s each on 4 vCPUs (AMD EPYC, Intel Xeon).", "r²SCAN relaxation of the glass in our DFT code, 6 runs (114 atoms): 141 to 385 s each on 16 vCPUs (AMD EPYC).", "levels of the glass in our DFT code, once with HSE06 and twice with dielectric-dependent PBE0, 6 runs (114 atoms): 635 to 1,113 s each on 16 vCPUs (AMD EPYC, Intel Xeon).", "melt and quench of the insulator on the channel with PET-MAD, 10 runs (231 atoms): 553 to 1,708 s each on 16 vCPUs (AMD EPYC, Intel Xeon).", "r²SCAN relaxation of the stack in our DFT code, 10 runs (231 atoms): 288 to 601 s each on 16 vCPUs (AMD EPYC, Intel Xeon)."]}